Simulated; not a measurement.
{"formula": "TiO2", "space_group": "P4_2/mnm", "property": "a dopant's or impurity's charge states, levels and formation energy", "of": {"defect": "Zn on Ti's site"}, "series": ["Guests on Ti's site in TiO2 (P4_2/mnm)", "Zn on Ti's site in different crystals"], "results": {"r²SCAN": {"method": {"name": "r²SCAN supercell at one k-point, searched from several starting structures in PBEsol, corrected for its size, and set against HSE06's band edges, with the energies of the states that are stable or nearly so from a larger supercell of 192 atoms", "program": "VASP 6.6.1 for the supercells and the alignment of the band edges, and our DFT code for the host's permittivities, gap in HSE06 and competing phases, with our own scripts for the search, the relaxations and the size correction", "known_error": "As it's run here, against 16 measured levels of s and p elements on a site (12 in Si or Ge), this method was 0.09 eV off on average, or 7% of the gap (34% at worst), where guessing mid-gap is 31% off. That passed our mark. It gave no value for 2 more. The tests of the method as it's run here weren't blind: the calculation, and our rules for which values count, were refined after results on those cases had been seen, though nothing was fitted to them. Formation energies were checked only for 8 interstitial 3d metals in Si, and were 0.43 eV (16%) from measured ones on average, and mostly too low.", "formation_energies": "They are VASP's, all lowered by 0.02 eV, which is our DFT code's difference from it on single points at a charge of −2, each with its own elements. That is because VASP's PAW files here are lighter. At a charge of +1 the shifted energy still lies about 0.17 eV above our DFT code's."}, "values": {"host_band_gap_in_HSE06_eV": 3.38, "stable_charges": [1, 0, -2], "transition_levels": [{"charges": "+1/0", "above_valence_band_eV": 0.34, "below_conduction_band_eV": 3.04}, {"charges": "0/-2", "above_valence_band_eV": 0.42, "below_conduction_band_eV": 2.96}], "formation_energy_with_fermi_level_at_valence_band_top_eV": {"+1": 3.14, "0": 3.48, "-2": 4.32}, "formation_energy_with_fermi_level_in_mid_gap_eV": 0.94, "growth_for_these_energies": {"favours_the_defect": "most", "chemical_potentials_from_elements_at_0_K_eV": {"Zn": -2.35, "Ti": -7.76}, "in_equilibrium_with": ["O₂ gas at 1000 K and 1 bar", "solid Zn₂Ti₃O₈ from the Materials Project"]}, "unpaired_electrons": {"+1": 1, "0": 0, "-2": 0}, "capture_of_a_carrier": {"charge_before": 1, "captures": "electron", "zero_phonon_line_eV": 3.04, "relaxation_energy_eV": 1.55, "mean_phonon_energy_meV": null, "huang_rhys_factor": null, "classical_barrier_to_nonradiative_capture_eV": null, "emission_peak_if_radiative_eV": 1.49, "emission_width_at_300_K_eV": null}}, "bader_charges": {"method": "Bader's partition of r²SCAN's density in our DFT code, on VASP's structures and spins, in units of e. They are usually much smaller than formal charges.", "by_the_cell's_charge": {"+1": {"guest": 1.45, "atom_that_it_replaces": 2.38, "nearest_neighbours": [{"element": "O", "count": 6, "mean_charge": -0.92, "in_the_perfect_crystal": -1.19}]}, "0": {"guest": 1.42, "atom_that_it_replaces": 2.38, "nearest_neighbours": [{"element": "O", "count": 5, "mean_charge": -1.16, "in_the_perfect_crystal": -1.19}]}, "−2": {"guest": 1.44, "atom_that_it_replaces": 2.38, "nearest_neighbours": [{"element": "O", "count": 6, "mean_charge": -1.16, "in_the_perfect_crystal": -1.19}]}}}, "second_code": {"method": "Our DFT code repeated the stable states in r²SCAN as single points on VASP's structures and spins, with its own PAW files and its own energies of the elements. It then searched each for a lower electronic state, with the spin free and the atoms held. The structures, the band edges, any change in a larger supercell and any hydrogen-like estimate are taken from the first calculation, so those aren't checked.", "levels_above_valence_band": {"(+1/0)": {"VASP_eV": 0.34, "dft_eV": 0.4, "difference_as_percent_of_the_gap": 1.8}, "(0/−2)": {"VASP_eV": 0.42, "dft_eV": 0.47, "difference_as_percent_of_the_gap": 1.5}}, "formation_energy_from_the_elements_in_mid_gap": {"VASP_eV": 6.37, "dft_eV": 6.35, "difference_as_percent": -0.3}, "search_by_charge": {"+1": "It found no state more than 0.05 eV lower.", "0": "It found no state more than 0.05 eV lower.", "−2": "It found no state more than 0.05 eV lower."}}}, "HSE06": {"method": {"name": "HSE06 supercell at one k-point, with the atoms relaxed from where r²SCAN left them after a search in PBEsol, and also from where the other hybrid did, and corrected for its size, with r²SCAN's changes of energy in a larger supercell of 192 atoms", "program": "Our DFT code, after the semilocal runs in VASP 6.6.1, with our own scripts for the search, the relaxations and the size correction", "known_error": "As it's run here, against 18 measured levels of s and p elements on a site (13 in Si or Ge), this method was 0.08 eV off on average, or 9% of the gap (36% at worst), and mostly too high, where guessing mid-gap is 32% off. That passed our mark. The tests of the method as it's run here weren't blind: the calculation, and our rules for which values count, were refined after results on those cases had been seen, though nothing was fitted to them."}, "values": {"host_band_gap_eV": 3.42, "stable_charges": [2, 0, -2], "transition_levels": [{"charges": "+2/0", "above_valence_band_eV": 0.68, "below_conduction_band_eV": 2.74}, {"charges": "0/-2", "above_valence_band_eV": 0.69, "below_conduction_band_eV": 2.73}], "further_charges_may_be_stable": true}}, "DD-RSH-CAM": {"method": {"name": "DD-RSH-CAM supercell at one k-point, with the atoms relaxed from where r²SCAN left them after a search in PBEsol, and corrected for its size, with r²SCAN's changes of energy in a larger supercell of 192 atoms", "program": "Our DFT code, after the semilocal runs in VASP 6.6.1, with our own scripts for the search, the relaxations and the size correction", "known_error": "As it's run here, against 16 measured levels of s and p elements on a site (13 in Si or Ge), this method was 0.10 eV off on average, or 10% of the gap (42% at worst), and mostly too high, where guessing mid-gap is 31% off. That passed our mark. It gave no value for 2 more. The tests of the method as it's run here weren't blind: the calculation, and our rules for which values count, were refined after results on those cases had been seen, though nothing was fitted to them."}, "values": {"host_band_gap_eV": 4.12, "stable_charges": [2, 0, -2], "further_charges_may_be_stable": true, "transition_levels": [{"charges": "+2/0", "above_valence_band_eV": 1.01, "below_conduction_band_eV": 3.11}, {"charges": "0/-2", "above_valence_band_eV": 1.02, "below_conduction_band_eV": 3.1}]}}}, "formation_energy_from_the_elements_in_mid_gap": {"about": "The guest comes from its element at 0 K, and any atom that it replaces returns to its own, so no compound limits their chemical potentials. The Fermi level is in the middle of HSE06's gap, and each method has its own lowest charge there. The elements have r²SCAN's structures and magnetic orders in each method, but for weak moments and moves worth under 0.05 eV, and any change that r²SCAN found in a larger supercell is added in each. Unless it's noted otherwise, the r²SCAN and rev-vdW-DF2 values are VASP's, shifted by our DFT code's difference from it on single points in r²SCAN. The HSE06 value comes from the same code and supercells as its levels, with no dispersion forces. The rev-vdW-DF2 value comes from single points in VASP on r²SCAN's structures and spins, at each charge within 0.5 eV of the lowest in r²SCAN. HSE06's and rev-vdW-DF2's formation energies haven't been checked against measurements. HSE06's value rests on elemental Ti, and a hybrid is poorly suited to a metal with partly filled d bands.", "r²SCAN": {"program": "VASP, shifted towards our DFT code", "charge": -2, "energy_eV": 6.35}, "HSE06": {"program": "our DFT code", "charge": -2, "energy_eV": 6.55, "by_charge_with_fermi_level_at_valence_band_top_eV": {"+2": 7.24, "0": 8.59, "−2": 9.97}}, "rev-vdW-DF2": {"program": "VASP, shifted towards our DFT code", "charge": -2, "energy_eV": 6.04}, "agreement": {"on_the_sign": "they agree", "spread_eV": 0.51, "spread_as_percent_of_the_mean_size": 8}}, "explaining_quantities": {"about": "These are for the first supercell, and the charges that came out stable, except those whose energy is only an estimate. Each functional relaxes from the last one's structure, and stops once it's predicted to gain under 8 meV more (16 in r²SCAN, after its first step), so distances may be a few hundredths of an Å off its own minimum, or still the last one's. One k-point can split bonds that should be equal, by as much as 6% for a soft centre in a narrow gap, and so a splitting of that size doesn't show a real distortion. A guest's move off its site may be false too. Orbitals are Kohn–Sham ones at the supercell's one k-point, which misses the band edges, and count from that functional's own valence-band top with no correction for the cell's charge, so they aren't transition levels. The nearest atoms needn't all be bonded.", "host_band_edges_on_r²SCAN's_structure_with_the_mean_potentials_aligned": {"r²SCAN": {"valence_band_top_eV": 0.0, "conduction_band_bottom_eV": 2.19}, "HSE06": {"valence_band_top_eV": -0.63, "conduction_band_bottom_eV": 2.75}}, "r²SCAN": {"moments_and_shares": "within VASP's atomic spheres", "nearest_atoms_of_the_replaced_atom_Å": {"O": [1.95, 1.95, 1.95, 1.95, 1.98, 1.98]}, "by_charge": {"+1": {"nearest_atoms_Å": {"O": [1.89, 1.91, 1.98, 2.1, 2.12, 2.24]}, "guest_off_its_site_Å": 0.34, "largest_move_of_a_host_atom_Å": 1.12, "the_cell's_moment_μB": 1, "moment_on_the_guest_μB": 0.04, "highest_filled_orbital": {"eV": -0.17, "percent_on_the_guest": 0}, "lowest_empty_orbital": {"eV": 0.68, "percent_on_the_guest": 7}}, "0": {"nearest_atoms_Å": {"O": [1.97, 1.98, 2.0, 2.01, 2.06], "Ti": [2.84]}, "guest_off_its_site_Å": 0.19, "largest_move_of_a_host_atom_Å": 0.95, "the_cell's_moment_μB": 0, "highest_filled_orbital": {"eV": -0.18, "percent_on_the_guest": 0}, "lowest_empty_orbital": {"eV": 2.42, "percent_on_the_guest": 0}}, "-2": {"no_atom_moved_in_this_functional": true, "nearest_atoms_Å": {"O": [2.03, 2.03, 2.07, 2.07, 2.08, 2.08]}, "guest_off_its_site_Å": 0.01, "largest_move_of_a_host_atom_Å": 0.13, "the_cell's_moment_μB": 0, "highest_filled_orbital": {"eV": -0.16, "percent_on_the_guest": 0}, "lowest_empty_orbital": {"eV": 2.4, "percent_on_the_guest": 0}}}}, "HSE06": {"moments_and_shares": "Hirshfeld's and Voronoi's, in our DFT code", "nearest_atoms_of_the_replaced_atom_Å": {"O": [1.94, 1.94, 1.94, 1.94, 1.99, 1.99]}, "by_charge": {"+2": {"nearest_atoms_Å": {"O": [1.97, 1.98, 2.08, 2.22, 2.56]}, "guest_off_its_site_Å": 0.29, "largest_move_of_a_host_atom_Å": 1.36, "the_cell's_moment_μB": 0, "highest_filled_orbital": {"eV": -0.24, "percent_on_the_guest": 0}, "lowest_empty_orbital": {"eV": 3.72, "percent_on_the_guest": 0}}, "0": {"nearest_atoms_Å": {"O": [1.97, 1.97, 2.03, 2.04, 2.08], "Ti": [2.84]}, "guest_off_its_site_Å": 0.21, "largest_move_of_a_host_atom_Å": 0.96, "the_cell's_moment_μB": 0, "highest_filled_orbital": {"eV": -0.21, "percent_on_the_guest": 0}, "lowest_empty_orbital": {"eV": 3.63, "percent_on_the_guest": 0}}, "-2": {"nearest_atoms_Å": {"O": [2.07, 2.07, 2.08, 2.08, 2.08, 2.09]}, "guest_off_its_site_Å": 0.01, "largest_move_of_a_host_atom_Å": 0.15, "the_cell's_moment_μB": 0, "highest_filled_orbital": {"eV": -0.18, "percent_on_the_guest": 0}, "lowest_empty_orbital": {"eV": 3.59, "percent_on_the_guest": 0}}}}, "DD-RSH-CAM": {"moments_and_shares": "Hirshfeld's and Voronoi's, in our DFT code", "nearest_atoms_of_the_replaced_atom_Å": {"O": [1.94, 1.94, 1.94, 1.94, 1.99, 1.99]}, "by_charge": {"+2": {"nearest_atoms_Å": {"O": [1.97, 1.99, 2.1, 2.26]}, "guest_off_its_site_Å": 0.33, "largest_move_of_a_host_atom_Å": 1.37, "the_cell's_moment_μB": 0, "highest_filled_orbital": {"eV": -0.24, "percent_on_the_guest": 0}, "lowest_empty_orbital": {"eV": 4.4, "percent_on_the_guest": 0}}, "0": {"nearest_atoms_Å": {"O": [1.97, 1.98, 2.04, 2.06, 2.09], "Ti": [2.84]}, "guest_off_its_site_Å": 0.22, "largest_move_of_a_host_atom_Å": 0.96, "the_cell's_moment_μB": 0, "highest_filled_orbital": {"eV": -0.21, "percent_on_the_guest": 0}, "lowest_empty_orbital": {"eV": 4.32, "percent_on_the_guest": 0}}, "-2": {"nearest_atoms_Å": {"O": [2.08, 2.08, 2.08, 2.08, 2.08, 2.08]}, "guest_off_its_site_Å": 0.01, "largest_move_of_a_host_atom_Å": 0.15, "the_cell's_moment_μB": 0, "highest_filled_orbital": {"eV": -0.19, "percent_on_the_guest": 0}, "lowest_empty_orbital": {"eV": 4.27, "percent_on_the_guest": 0}}}}}, "structure": {"host": {"relaxed_in": "r²SCAN", "relaxed_by": "our DFT code", "cell": {"a": 4.596, "c": 2.953}, "sites": [["Ti", "2a", 0, 0, 0], ["O", "4f", 0.3046, 0.3046, 0]], "starting_structure": "a measured one from the Crystallography Open Database"}, "defect_in_r²SCAN": {"supercell_vectors_Å": [[9.193, 0.0, -2.953], [0.0, 4.596, -8.859], [4.596, 9.193, 0.0]], "the_16_nearest_atoms_from_the_guest_by_charge_Å": {"+1": [["O", -1.12, -1.52, -0.08], ["O", -0.57, 1.0, 1.52], ["O", -0.6, 0.93, -1.64], ["O", 1.9, 0.5, -0.75], ["O", 1.25, -0.92, 1.45], ["O", 1.54, -0.55, -1.53], ["Ti", 0.39, 0.0, 2.84], ["Ti", 0.19, 0.1, -3.14], ["O", -2.84, 1.37, -0.08], ["Ti", -1.92, 2.3, 1.39], ["O", -1.08, -1.41, 2.85], ["Ti", -1.97, 2.25, -1.55], ["O", -1.09, 3.19, -0.09], ["Ti", -1.97, -2.34, 1.43], ["Ti", -2.0, -2.33, -1.5], ["O", -1.02, -1.43, -2.99]], "0": [["O", -0.74, 0.75, -1.66], ["O", -0.86, 0.85, 1.56], ["O", -1.29, -1.53, -0.1], ["O", 1.56, 1.26, -0.09], ["O", 1.03, -1.03, 1.46], ["Ti", 0.13, -0.1, 2.84], ["O", 0.96, -1.75, -2.15], ["Ti", 0.06, -0.09, -3.15], ["O", -1.21, 3.04, -0.09], ["O", -3.04, 1.3, -0.1], ["Ti", -2.13, 2.22, 1.35], ["Ti", -2.07, 2.15, -1.57], ["O", 1.52, 1.28, 2.86], ["Ti", -2.12, -2.41, 1.36], ["O", -1.27, -1.53, 2.88], ["Ti", 2.39, 2.11, -1.51]], "-2": [["O", -1.44, -1.43, 0.0], ["O", 1.44, 1.43, 0.0], ["O", -0.94, 0.94, -1.59], ["O", -0.94, 0.94, 1.59], ["O", 0.94, -0.95, -1.59], ["O", 0.94, -0.95, 1.59], ["Ti", 0.0, -0.01, 2.92], ["Ti", 0.0, 0.0, -2.93], ["O", -3.19, 1.39, 0.0], ["O", -1.39, 3.18, 0.0], ["O", 3.19, -1.4, 0.0], ["O", 1.4, -3.2, 0.0], ["Ti", -2.26, 2.25, 1.45], ["Ti", 2.24, -2.26, -1.47], ["Ti", -2.24, 2.26, -1.49], ["Ti", 2.26, -2.26, 1.47]]}}}, "notes": {"on all the methods": ["Charges from +2 to −2 were calculated, in a supercell of 78 atoms whose images lie 9.7 Å apart. There, at one mean-value k-point, away from Γ, VASP relaxed 56 defect structures with PBEsol, and then, with r²SCAN, the best at each charge that the defect held. A relaxation stops, often at its first step in the second functional, once it is predicted to gain under 4 meV more in the first or 8 meV in the second (16 after its first step), and that gain is counted. One that runs out of steps may have up to 50 meV left. The size correction (after Kumagai and Oba) uses a static permittivity of over 200. Of the structures in PBEsol, 16 began from random distortions, at charges of +1 and −2, and eleven of these came to no usable end. Where PBEsol left other forms near the best there, the lowest few were relaxed in r²SCAN too. Next, one in PBEsol began from the best structure of a nearby charge. Last, at 0, ten in PBEsol began with two of the host's O atoms joined, which led to a lower state at a charge of 0. That stage, with its finds carried to nearby charges, lowered the first supercell's own state by 0.53 eV at 0.", "Only the nearest neighbours are listed, so longer bonds may be left out.", "Every value leaves out spin–orbit coupling, which in r²SCAN hardly changes the host's gap.", "The host was relaxed with its symmetry kept. On a coarser k-mesh that both codes took, VASP's gap with the supercell's PAW files differs from our DFT code's in HSE06 by −0.077 eV (−2.3%), and in DD-RSH-CAM by −0.083 eV (−2.1%). The conduction-band bottom is set by our DFT code's gap, so depths below it from VASP's cells would change by as much against VASP's own.", "DD-RSH-CAM's share of exact exchange comes from the electronic permittivity in r²SCAN, and wasn't made self-consistent. Fitted to the screening in the random-phase approximation on r²SCAN's bands, its inverse range is 1.44 Å⁻¹.", "The search can still miss a lower structure. In 91 settled defects of a random sample, twelve further random starting structures at each charge that they held lowered the least energy at some Fermi level by over 0.1 eV in 11, in r²SCAN's first supercell. The median of those falls was 0.4 eV (17% of the gap), and the largest 1.9 eV. Counting unstable charges too, 27 of 424 states fell by over 0.1 eV. This record's values include no such further random structures.", "To scale any error here, 0.1 eV is 3% of this crystal's gap in HSE06. The tests and other runs of ours that the methods' notes cite mostly used earlier builds of the programs."], "on r²SCAN": ["Aligned by the mean electrostatic potential, HSE06's valence-band top lies 0.63 eV below r²SCAN's, and its conduction-band bottom 0.56 eV above r²SCAN's, whose gap is 2.19 eV with the supercell's settings. Unless it is said below, a deep level stays put while those edges move, so its depth changes by that edge's shift.", "With r²SCAN, VASP also relaxed the states that are stable or nearly so in a larger supercell, of 192 atoms whose images lie 13.0 Å apart, and corrected them likewise. That changed their energies by +0.08 eV at +1, +0.04 eV at 0, −0.02 eV at −1 with the hole trapped and +0.08 eV at −2. The results include those changes, while the structures and the relaxation that follows a capture are the first cell's. Any other charge takes the change of the nearest one that was repeated without a trapped carrier. Counting from the valence-band top, the first cell alone gave (+1/0) at 0.37 eV; (0/−2) at 0.40 eV.", "The level (0/−2) takes more than one electron at once (negative U), and there the charge −1 lies 0.21 eV higher with its hole self-trapped (and its self-interaction taken out).", "At a charge of −2, it has 6 O at 2.03 to 2.08 Å, where Ti had 6 O at 1.95 to 1.98 Å. At a charge of 0, it has 5 O at 1.97 to 2.06 Å, where Ti had 6 O at 1.95 to 1.98 Å (of which 1 O is now 2.93 Å away), and one O atom has moved 0.9 Å away from the defect's site, and two O have formed a bond of 1.48 Å. At a charge of +1, with one unpaired electron and 71% of the atoms' spin on two O, it has 6 O at 1.89 to 2.24 Å, where Ti had 6 O at 1.95 to 1.98 Å, and lies 0.3 Å off the site, and one O atom has moved 1.1 Å off its site, and two O have formed a bond of 1.36 Å.", "At a charge of +1 the defect can capture an electron from the conduction-band bottom, which frees 3.04 eV. The atoms then move, by 8.1 amu^½ Å in mass-weighted distance, and give 1.55 eV to phonons, so the emission peaks at 1.49 eV. Of that relaxation, 0.27 eV is the correction for the cell's size, mostly for the ions' polarisation beyond it. The motion and its forces are only those within the cell. Any error in HSE06's gap passes into these energies. So this capture's relaxation may include a step from one well to another, which one pair of parabolas doesn't describe, and no phonon energy, Huang–Rhys factor, barrier or width is given. The two charges' structures weren't found in matching places and orientations, and copies that are alike in the crystal can differ in energy in this supercell at its one k-point. So the final state was relaxed again from its copy nearest the initial structure, and ended 0.06 eV higher. The relaxation above is to the state as first found, and is unsure by at least that difference, which is 4% of it. In our tests of an earlier version of this method in GaN, emission peaks were 0.15 to 0.9 eV too low, or 4 to 26% of its gap.", "With the Fermi level at the valence-band top, the formation energy is 4.10 eV at a charge of −1. By these runs that charge is never stable.", "O₂ is taken as no richer than at 1000 K and 1 bar, and all else is at 0 K. With the Fermi level less than 1.22 eV below the conduction-band bottom its energy is below zero, so it would form until it had pushed the Fermi level back.", "The level (+1/0) lies inside r²SCAN's own valence band, and would leave the gap if it moved with that edge to HSE06's. The level (0/−2) lies inside r²SCAN's own valence band, and would leave the gap if it moved with that edge to HSE06's. In such a compound of Ti, HSE06's gap may be too wide as well as too narrow, and the levels' depths err with it. The edges' error also passes into the formation energies of charged states, and of those with a shallow or localised carrier.", "The chemical potentials rest on energies at 0 K in r²SCAN, by our DFT code, of the elements, the host and any competing phases, each relaxed within its symmetry and searched for lower magnetic states in small cells. Those phases were picked from lists of known and predicted crystals by earlier calculations and learned potentials' estimates, so one may have been missed. Unmeasured cells that seem to be only the host with a little of the guest weren't counted.", "The potentials depend on a compound of which our lists have no measured structure. If it isn't really so stable, the defect would usually cost less.", "Between the charges +1 and 0 this Zn's Bader charge changes by only 0.03 e, so the carriers that make that difference probably lie mostly on the host's atoms.", "Between the charges 0 and −2 this Zn's Bader charge changes by only 0.02 e, so the carriers that make that difference probably lie mostly on the host's atoms.", "This Zn has no valence electron left to give once the defect's charge is −2, so at 0 the further holes are on the host's atoms."], "on HSE06": ["Our DFT code then relaxed the perfect cell and six of the defect's structures in HSE06, on the same lattice. The perfect cell's atoms moved by up to 0.01 Å, which gained 0.06 eV, and the defect's structures were given the same moves beforehand. The valence-band top and the gap of 3.42 eV are HSE06's by our DFT code for the crystal's own cell, whose atoms were relaxed likewise, but on a k-mesh and with its symmetry kept. That widened the gap by 0.04 eV.", "At each structure's end our DFT code searched for a lower electronic state, with the net spin free. The atoms were held in that search, so it can miss a state that is lower only once they have moved. For the states that count it found none more than 0.03 eV lower.", "At a charge of −1 the defect was also relaxed from the structure and spin that it has in DD-RSH-CAM, which gave the state that counts, whose gain on relaxing is from there.", "With r²SCAN, VASP also relaxed the states that are stable or nearly so in a larger supercell, of 192 atoms whose images lie 13.0 Å apart, and corrected them likewise. That changed their energies by +0.08 eV at +1, +0.04 eV at 0, −0.02 eV at −1 and +0.08 eV at −2. HSE06 wasn't run in that cell, and its energies at those charges are given the same changes. Any other charge takes the change of the nearest one that was repeated without a trapped carrier. Where its own hole is spread and not trapped, that state takes the change of the one without it.", "As the Fermi level rises through the gap, the defect's charge goes from +2 to 0, then −2. (+2/0) lies 0.68 eV above the valence-band top and 2.74 eV below the conduction-band bottom. It takes more than one electron at once (negative U), and there the charge +1 lies 0.17 eV higher. (0/−2) lies 0.69 eV above the valence-band top and 2.73 eV below the conduction-band bottom. It takes more than one electron at once (negative U), and there the charge −1 lies 0.26 eV higher.", "Counting from the valence-band top, the study from r²SCAN's energies, in HSE06's gap of 3.38 eV on r²SCAN's structure, has (+1/0) at 0.33 eV; (0/−2) at 0.42 eV.", "At a charge of −2, it has 6 O at 2.08 Å, where Ti had 6 O at 1.94 to 1.99 Å. At a charge of 0, it has 5 O at 1.97 to 2.08 Å, where Ti had 6 O at 1.94 to 1.99 Å (of which 1 O is now 2.98 Å away), and one O atom has moved 1.0 Å away from the defect's site, and two O have formed a bond of 1.44 Å. At a charge of +2, it has 5 O at 1.90 to 2.22 Å, where Ti had 6 O at 1.94 to 1.99 Å (of which 1 O is now 2.56 Å away), and lies 0.3 Å off the site, and one O atom has moved 1.4 Å off its site, and two O have formed a bond of 1.40 Å.", "The defect's own relaxation in HSE06 gained 1.73 eV at +2, 0.21 eV at +1, 0.12 eV at 0, 0.01 eV at −1 and 0.04 eV at −2.", "The following capture's numbers are only for information, and aren't settled, since one of its two states isn't counted as stable. At a charge of 0 the defect can capture an electron from the conduction-band bottom, which frees 2.46 eV. Its luminescence isn't settled, since with the atoms held the charge of −1 didn't stay on the defect, so these numbers are only for information. Of that relaxation, 0.13 eV is the correction for the cell's size, mostly for the ions' polarisation beyond it. The motion and its forces are only those within the cell. By the forces that set off that motion, the phonons' mean energy is 7 meV, and so the Huang–Rhys factor is 376. The two states' parabolas cross 0.00 eV up, which is the classical barrier to capture without light. Any error in HSE06's gap passes into these energies. This capture is at the level (0/−1), 0.96 eV above the valence-band top and 2.46 eV below the conduction-band bottom. That isn't among the levels above, since the state at a charge of −1 misses being stable by 0.26 eV where it comes nearest. In that state, with one unpaired electron and 82% of the atoms' spin on one O, it has 6 O at 2.03 to 2.12 Å, where Ti had 6 O at 1.94 to 1.99 Å.", "In such a compound of Ti, HSE06's gap may be too wide as well as too narrow, and the levels' depths err with it.", "The search didn't go past a charge of +2, at which two O are bonded to each other. Such a state can often take a further hole, so a higher charge may be stable.", "At a charge of +2, some of the holes are in a bond between the host's own O atoms. In HSE06 the lowest such bond that we found in the perfect crystal, calculated likewise, has its own level (+2/0) 0.47 eV above the valence-band top. To move two of the defect's holes into one far away would cost 0.30 eV at +2 (by that bond's energy in the first supercell). The perfect crystal wasn't tried with several such bonds, which may attract each other, so a level at which a second one forms may still be the host's.", "This Zn has no valence electron left to give once the defect's charge is −2, so at 0 and +2 the further holes are on the host's atoms."], "on DD-RSH-CAM": ["Our DFT code then relaxed the perfect cell and five of the defect's structures in DD-RSH-CAM, on the same lattice. The perfect cell's atoms moved by up to 0.02 Å, which gained 0.12 eV, and the defect's structures were given the same moves beforehand. The valence-band top and the gap of 4.12 eV are DD-RSH-CAM's by our DFT code for the crystal's own cell, whose atoms were relaxed likewise, but on a k-mesh and with its symmetry kept. That widened the gap by 0.07 eV. DD-RSH-CAM's share of exact exchange falls from 100% at short range to 14% at long range, which is the inverse of the crystal's electronic permittivity, and is half way between at 0.3 Å. Where a band edge is made of d levels whose shell isn't full, DD-RSH-CAM's gap can be far too wide: by 1 to 3 eV in the monoxides from MnO to NiO (Liu et al., 2020, J. Phys.: Condens. Matter 32, 015502). In our tests it is 0.7 eV too wide in TiO₂, whose shell is empty, and in LiCoO₂, whose cobalt has no moment, it is 6.5 eV where HSE06 gives 4.2.", "At each structure's end our DFT code searched for a lower electronic state, with the net spin free. The atoms were held in that search, so it can miss a state that is lower only once they have moved. For the states that count it found none more than 0.03 eV lower.", "With r²SCAN, VASP also relaxed the states that are stable or nearly so in a larger supercell, of 192 atoms whose images lie 13.0 Å apart, and corrected them likewise. That changed their energies by +0.08 eV at +1, +0.04 eV at 0, −0.02 eV at −1 and +0.08 eV at −2. DD-RSH-CAM wasn't run in that cell, and its energies at those charges are given the same changes. Any other charge takes the change of the nearest one that was repeated without a trapped carrier. Where its own hole is spread and not trapped, that state takes the change of the one without it.", "As the Fermi level rises through the gap, the defect's charge goes from +2 to 0, then −2. (+2/0) lies 1.01 eV above the valence-band top and 3.11 eV below the conduction-band bottom. It takes more than one electron at once, but there the charge +1 lies 0.10 eV higher, so near that a negative U isn't shown. (0/−2) lies 1.02 eV above the valence-band top and 3.10 eV below the conduction-band bottom. It takes more than one electron at once, but there the charge −1 lies 0.03 eV higher, so near that a negative U isn't shown.", "Counting from the valence-band top, the study from r²SCAN's energies, in HSE06's gap of 3.4 eV, has (+1/0) at 0.33 eV; (0/−2) at 0.42 eV. That puts (+1/0) 3.04 eV and (0/−2) 2.96 eV below HSE06's conduction-band bottom.", "At a charge of −2, it has 6 O at 2.08 Å, where Ti had 6 O at 1.94 to 2.00 Å. At a charge of 0, it has 5 O at 1.97 to 2.09 Å, where Ti had 6 O at 1.94 to 2.00 Å (of which 1 O is now 2.99 Å away), and one O atom has moved 1.0 Å away from the defect's site, and two O have formed a bond of 1.44 Å.", "The defect's own relaxation in DD-RSH-CAM gained 2.22 eV at +2, 0.31 eV at +1, 0.18 eV at 0, 1.13 eV at −1 and 0.07 eV at −2.", "The following capture's numbers are only for information, and aren't settled, since one of its two states isn't counted as stable. At a charge of +2 the defect can capture an electron from the conduction-band bottom, which frees 3.01 eV. Its luminescence isn't settled, since with the atoms held the charge of +1 didn't stay on the defect, so these numbers are only for information. The atoms then move, by 4.5 amu^½ Å in mass-weighted distance, and give 3.10 eV to phonons, which is more than that, so it gives off no light. Of that relaxation, 0.13 eV is the correction for the cell's size, mostly for the ions' polarisation beyond it. The motion and its forces are only those within the cell. By the forces that set off that motion, the phonons' mean energy is 10 meV, and so the Huang–Rhys factor is 306. The two states' parabolas cross 0.00 eV up, which is the classical barrier to capture without light. Any error in DD-RSH-CAM's gap passes into these energies. This capture is at the level (+2/+1), 1.11 eV above the valence-band top and 3.01 eV below the conduction-band bottom. That isn't among the levels above, since the state at a charge of +1 misses being stable by 0.10 eV where it comes nearest. In that state, with one unpaired electron and 90% of the atoms' spin on two O, it has 5 O at 1.89 to 2.22 Å, where Ti had 6 O at 1.94 to 2.00 Å (of which 1 O is now 2.32 Å away), and lies 0.5 Å off the site, and one O atom has moved 1.2 Å off its site, and two O have formed a bond of 1.29 Å.", "At a charge of +2, some of the holes are in a bond between the host's own O atoms. In DD-RSH-CAM the lowest such bond that we found in the perfect crystal, calculated likewise, has its own level (+2/0) 0.80 eV above the valence-band top. To move two of the defect's holes into one far away would cost 0.30 eV at +2 (by that bond's energy in the first supercell). The perfect crystal wasn't tried with several such bonds, which may attract each other, so a level at which a second one forms may still be the host's.", "This Zn has no valence electron left to give once the defect's charge is −2, so at 0 and +2 the further holes are on the host's atoms."]}, "run_times": ["HSE06 single point, with a search for lower states, in our DFT code (78 atoms): 19 s on one H200.", "HSE06 relaxation, with a search for lower states, in our DFT code, 7 runs (78 atoms): 16 to 60 s each on one H200.", "HSE06 band edges of the host in our DFT code (6 atoms): 11 s on 16 vCPUs (AMD EPYC).", "HSE06 relaxation of the host's own cell in our DFT code (6 atoms): 34 s on 8 vCPUs (Intel Xeon).", "HSE06 band edges of the host in our DFT code (6 atoms): 11 s on 8 vCPUs (AMD EPYC).", "HSE06 relaxation, with a search for lower states, in our DFT code (78 atoms): 735 s on 8 vCPUs (Intel Xeon).", "DD-RSH-CAM single point, with a search for lower states, in our DFT code, 2 runs (78 atoms): 27 to 38 s each on one H200.", "DD-RSH-CAM relaxation, with a search for lower states, in our DFT code, 5 runs (78 atoms): 14 to 98 s each on one H200.", "DD-RSH-CAM band edges of the host in our DFT code (6 atoms): 13 s on 16 vCPUs (AMD EPYC).", "DD-RSH-CAM relaxation of the host's own cell in our DFT code (6 atoms): 21 s on 8 vCPUs (AMD EPYC).", "DD-RSH-CAM band edges of the host in our DFT code (6 atoms): 43 s on 8 vCPUs (Intel Xeon).", "DD-RSH-CAM relaxation, with a search for lower states, in our DFT code (78 atoms): 1,308 s on 8 vCPUs (Intel Xeon).", "HSE06 single point, with a search for lower states, in our DFT code (78 atoms): 961 s on 8 vCPUs (Intel Xeon).", "HSE06 single point of a reference in our DFT code, 2 runs (2 atoms): 28 to 37 s each on 8 vCPUs (AMD EPYC).", "r²SCAN single point, with a search for lower states, in our DFT code, 4 runs (78 atoms): 37 to 132 s each on 8 vCPUs (AMD EPYC, Intel Xeon).", "r²SCAN single point of a reference in our DFT code, 2 runs (2 atoms): 6 s each on 8 vCPUs (AMD EPYC)."]}